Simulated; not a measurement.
{"formula": "Y3Ni2Rh2Si4", "space_group": "Immm", "property": "optical response and colour of a metal", "method": {"name": "r²SCAN", "program": "dft", "known_error": "In our tests on 21 metals, its reflectance near 633 nm missed the measured one by 4 percentage points in the median, but by 19 to 28 in copper, TiN and AuAl₂, and in an earlier test by 38 in VN."}, "notes": ["The spectrum is that of independent particles, without local fields or spin–orbit coupling. The free electrons' damping isn't calculated, but taken as 0.1 eV. The transitions between bands are smeared by 0.1 eV, and their lifetimes, which would smooth peaks and dips, are left out.", "A reflectance is a flat surface's at normal incidence, and the colour is that of its mirror reflection in daylight. They and ε are means over polarisations. The film is free-standing and has that mean ε, and the sunlight is AM1.5G. The sphere is far smaller than the wavelength, and a value for a range is a mean over photon energy.", "The lowest plasmon is taken as the first energy at which ε₁ rises through zero with an ε₂ under 2, or under 5 if that zero is sharp. The strongest peak of energy loss can lie far higher. Over 8 eV ε₁ often grazes zero, so the plasmon can be many eV wide, and another zero could have counted. Its energy hasn't been tested against measurement."], "values": {"unscreened_plasma_energy_of_free_electrons_eV": 3.23, "least_unscreened_plasma_energy_over_polarisations_eV": 2.9, "polarisation_of_plasmon_and_onset": "along a", "lowest_plasmon_eV": 16.63, "interband_onset_eV": null, "reflectance_percent": {"450 nm": 40, "550 nm": 47, "633 nm": 50, "650 nm": 51}, "permittivity_at_633_nm": {"ε1": -1.4, "ε2": 13}, "interband_ε2": {"0.5 eV": 67, "0.75 eV": 56, "1 eV": 33, "1.25 eV": 21, "1.5 eV": 20, "2 eV": 13, "3 eV": 9.2, "5 eV": 8.5}, "plasmonic_quality_−ε1/ε2_at_633_nm": 0.11, "colour_CIELAB": {"L*": 74, "a*": 0, "b*": 7, "C*": 7}, "sunlight_absorbed_by_an_opaque_piece_percent": 45, "daylight_through_a_10_nm_film_percent": 35, "width_of_hyperbolic_range_eV": 0.0, "absorption_of_a_small_sphere_in_water_um2_per_um3": {"400 to 700 nm": 21, "700 to 1350 nm": 6.2}, "mean_interband_ε2_from_800_to_2500_nm": 38}, "structure": {"cell": {"a": 4.022, "b": 4.036, "c": 23.309}, "sites": [["Y", "2a", 0, 0, 0], ["Y", "4j", 0.5, 0, 0.3561], ["Ni", "4j", 0.5, 0, 0.0971], ["Rh", "4i", 0, 0, 0.2492], ["Si", "4i", 0, 0, 0.4486], ["Si", "4j", 0.5, 0, 0.1942]], "relaxed_in": "r²SCAN", "starting_structure": "a guess, made by putting other elements into another crystal's structure, and relaxing or resizing it with learned potentials"}, "ground_state": {"method": "r²SCAN", "program": "dft", "energy_above_hull_meV_per_atom": 0, "magnetic_order": "none"}, "notes_on_the_results": {"notes": ["The free electrons' plasma energy is 3.23 eV (3.7 along a, 3.1 along b and 2.9 along c). The plasmon is given for light polarised along a, where the crystal conducts best. That polarisation's ε₁ first rises through zero at 0.78 eV, but with an ε₂ of 21 that is too damped to count as a plasmon. The lowest zero that is sharp, or has little loss, is the plasmon at 16.63 eV.", "For light polarised along a, the ε₂ of the transitions between bands is already over 1 at 0.3 eV, the lowest energy that is looked at, so no onset is given. A clear window, in which it stays under 1 just above the plasmon, is looked for only where the plasmon lies under 5 eV.", "At 633 nm, by axis, ε is 2.3 + 14i along a, 0.77 + 13i along b and −7.2 + 12i along c. Depending on the polarisation, it reflects 45% along a, 46% along b and 61% along c, a contrast of 16 points.", "The absorption of a small sphere of it in water has no strong, clear peak between 0.5 and 5 eV, but rises to 49 μm² per μm³ by 5 eV. The sphere's plasmon needs ε₁ near −3.5 and a small ε₂.", "From 0.79 eV to 3.21 eV, ε₁ is negative for one polarisation and positive for another, and that is the widest of several such stretches. But to count as hyperbolic it has to be larger in size than ε₂ in both, and no such range is 0.05 eV wide. Within that stretch it comes nearest at 0.97 eV, where ε is 6.0 + 23i along a, −12 + 37i along b and −44 + 49i along c."]}, "run_times": {"this_property": ["r²SCAN single point with independent-particle optics (11 atoms, 324 k-points, 162-point k-mesh for the optics, 154 bands, k·p interpolation between the k-points): 2.6 min on 4 vCPUs (AMD EPYC)."]}}